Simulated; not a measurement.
{"formula": "CuRh2S4", "space_group": "Fd-3m", "property": "sound speeds, the Debye temperature, and rough estimates of the thermal conductivity", "method": {"name": "Christoffel's equation for sound, starting from the crystal as relaxed in LDA", "program": "dft", "run_in": "LDA", "by_quantity": ["Debye temperature, longitudinal speed of sound, transverse speed of sound: LDA, from the elastic constants"], "in_general": "The elastic constants, from strained cells in the ground state's own method, give the speeds and the Debye temperature. Cahill's model gives the conductivity of a glass, and Slack's formula a rough one for the crystal, with no scattering calculated and the anharmonicity guessed from Poisson's ratio. In our test on 51 measured crystals, with r²SCAN's elastic constants, Slack's was typically off by a factor of 2.6, either way. The ground state's own program gives the stresses. Our own scripts fit the elastic constants to them, and apply the published formulas."}, "structure": {"origin_choice": 2, "cell": {"a": 9.639}, "sites": [["Cu", "8a", 0.125, 0.125, 0.125], ["Rh", "16d", 0.5, 0.5, 0.5], ["S", "32e", 0.2584, 0.2584, 0.2584]], "relaxed_in": "LDA", "starting_structure": "a measured one from the Crystallography Open Database"}, "values": {"longitudinal_sound_speed_of_a_polycrystal_in_km/s": 5.66, "shear_sound_speed_of_a_polycrystal_in_km/s": 2.55, "Debye_mean_of_the_sound_speeds_in_km/s": 2.86, "highest_sound_speed_in_any_direction_in_km/s": 5.89, "lowest_sound_speed_in_any_direction_in_km/s": 2.33, "acoustic_impedance_of_a_polycrystal_in_MRayl": 33.4, "Debye_temperature_from_the_elastic_constants_in_K": 338, "least_lattice_thermal_conductivity_at_300_K_by_Cahill's_model_in_W/(m_K)": 0.84, "lattice_thermal_conductivity_at_300_K_by_Slack's_formula_in_W/(m_K)": null}, "notes_on_the_results": {"notes": ["Sound, from the elastic constants by the DFT code's LDA: in a polycrystal 5.66 km/s lengthwise and 2.55 in shear, from a bulk modulus of 138 GPa, a shear modulus of 38.3 GPa and a density of 5.90 g/cm³. Its acoustic impedance is 33.4 MRayl.", "The three waves' speeds in km/s are 5.89, 2.33 and 2.33 along a. Over all directions they range from 2.33 to 5.89.", "Debye temperature: 338 K, from a mean speed of 2.86 km/s, which is over the single crystal's directions and weights the slowest waves most.", "Cahill's model gives 0.84 W/(m K) at 300 K for the conductivity that its lattice would have as a glass, which is roughly the least that it could have.", "In LDA it is a metal, whose electrons carry and scatter heat, so Slack's estimate is left out."]}, "run_times": {"this_calculation": ["LDA relaxation in a fixed cell for the elastic constants, 2 runs (14 atoms, 10×10×10 k-mesh): 47 s (5 steps) and 66 s (6 steps) on 16 vCPUs (AMD EPYC)."]}}